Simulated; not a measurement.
{"formula": "Ba5IrBr5", "space_group": "C2/m", "property": "effective masses", "method": {"name": "r²SCAN+rVV10 without spin–orbit coupling or phonons, as the bare bands' conductivity masses, averaged over each edge's carriers at 300 K", "program": "The DFT code and BoltzTraP2 26.3.1", "known_error": "We have no test on magnets, whose masses depend strongly on the functional."}, "notes": ["A carrier's mass is the harmonic mean over directions.", "The distance to the next band is the least at one k-point, among the states within 0.1 eV of the edge.", "The masses are averaged over magnetic domains.", "Spin–orbit coupling on its heavy atoms can change the masses markedly.", "The moments are held in their order, which a real crystal may have lost at 300 K. Another order, even of nearly the same energy, can halve or double a heavy mass.", "The remaining notes are on the crystal's structure and ground state.", "r²SCAN+rVV10 can choose the wrong magnetic order, or give one to a crystal that really has none."], "caution": "Some of these results are doubtful; see the notes after them.", "values": {"electron_mass_mₑ": 2.9, "electron_masses_by_direction_mₑ": {"at 11° from the normal to the ab plane": 1.8, "at 11° from a": 4.0, "along b": 4.6}, "electron_density_of_states_mass_mₑ": 3.2, "effective_density_of_conduction_states_at_300_K_per_cm3": 1.4e+20, "distance_to_the_next_conduction_band_of_its_spin_eV": 0.01, "hole_mass_mₑ": 1.5, "hole_masses_by_direction_mₑ": {"at 14° from the normal to the ab plane": 1.1, "along b": 1.2, "at 14° from a": 5.5}, "hole_density_of_states_mass_mₑ": 2.5, "effective_density_of_valence_states_at_300_K_per_cm3": 1e+20, "distance_to_the_next_valence_band_of_its_spin_eV": 0.0}, "structure": {"cell": {"a": 15.113, "b": 6.557, "c": 9.282, "beta": 107.27}, "sites": [["Ba", "2a", 0, 0, 0], ["Ba", "4i", 0.3481, 0, 0.6883], ["Ba", "4i", 0.3629, 0, 0.1515], ["Ir", "2b", 0, 0.5, 0], ["Br", "2d", 0, 0.5, 0.5], ["Br", "4i", 0.177, 0, 0.844], ["Br", "4i", 0.1914, 0, 0.3331]], "relaxed_in": "r²SCAN+rVV10", "starting_structure": "a calculated one from the Alexandria database"}, "ground_state": {"method": "r²SCAN+rVV10", "program": "dft", "energy_above_hull_meV_per_atom": 37, "magnetic_order": "antiferromagnetic"}, "notes_on_the_results": {"notes": ["The gap of these bands, 0.25 eV, is well under HSE06's, 0.52, so their edges may be other states than the real ones, or have other shapes.", "The magnetic cell is twice as large as the crystal's primitive cell. That folds the bands, so the next band can be the same one, brought from another wavevector.", "The remaining notes are on the crystal's structure and ground state.", "In its magnetic order, a distortion shifts atoms by up to 0.01 Å, which is averaged out in the structure that is given.", "In r²SCAN+rVV10, a gap as narrow as this crystal's is often half the real one, or less."]}, "run_times": {"this_property": ["r²SCAN+rVV10 single point with band energies, 7 runs (22 atoms, 60 k-points, spin-polarised): from 31 s (bands at 1 k-point) to 3.7 min (bands at 320 k-points) on 16 vCPUs (Intel Xeon), summing to 14 min.", "BoltzTraP2, band interpolation and Boltzmann transport (22 atoms, 14 bands, 575 irreducible k-points): 25 s on 4 vCPUs (AMD EPYC).", "Together these used 3.7 vCPU-hours."]}}